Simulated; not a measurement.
{"formula": "V6Cr3Mn", "space_group": "P2_1/m", "property": "orbital make-up of the electronic states", "method": {"name": "r²SCAN, with Löwdin's projections of the states", "program": "our DFT code", "known_error": "In our tests on 61 crystals, our DFT code and VASP agreed within 0.05 eV on a centre and 1 point on a share nine times in ten, but another choice of orbitals often changes a share by 10 to 60% of itself, and typically moves a centre by 0.1 eV, or by 0.3 for an early metal's d and 0.7 for a metal's p."}, "notes": ["Our DFT code projects the states on free atoms' orbitals, made orthogonal by Löwdin's method, and our own script averages over energy, so counts and shares are approximate.", "A shell's centre is the mean energy of the middle 80% of its filled states, over all its element's atoms, and its marks are the means around their 10% and 90% points. Its count includes its share of the bonds, so a formally empty shell has one too.", "Energies are from the Fermi level, and states are counted down to −12 eV, or −17 for V 3d and Cr 3d. A shell may have gaps between its marks, so its centre is a mean and needn't be a level. Weight in a distant band can pull a mark far out, and the centre too.", "Densities of states are of both spins, and are converged to about 5%, except beside narrow peaks and in dips. Those at the Fermi level are averaged over about 0.1 eV, so beside a steep edge they take in its tail.", "The rest of the states lies in shells that aren't named, such as most elements' outer s, or in no orbital, as between the atoms. Most metals' empty p shells aren't projected on, so their neighbours' counts and shares take in part of that weight.", "The remaining notes are on the crystal's structure and ground state.", "r²SCAN puts the magnetic metals Cr, Fe and Co too low in energy beside many of their compounds, so one that has been made can seem unstable, most of all where that element is among its competing phases.", "r²SCAN can give a metal moments that are too large, or that the real one lacks, and can choose the wrong order."], "caution": "The crystal's structure or ground state is in some doubt; see the notes after the results.", "values": {"filled_shells": {"V 3d": {"electrons_per_atom": 4.0, "centre_eV": -1.55, "lower_mark_eV": -3.2, "upper_mark_eV": -0.3}, "Cr 3d": {"electrons_per_atom": 5.2, "centre_eV": -1.64, "lower_mark_eV": -3.2, "upper_mark_eV": -0.5}, "Mn 3d": {"electrons_per_atom": 5.9, "centre_eV": -2.12, "lower_mark_eV": -3.4, "upper_mark_eV": -0.7}}, "states_at_the_fermi_level_per_eV_per_atom": 0.74, "mean_states_per_eV_per_atom_in_ranges_from_the_fermi_level": {"−1.5 to 0 eV": 1.6, "−0.3 to 0 eV": 1.19, "0 to 0.3 eV": 0.58, "0 to 1.5 eV": 0.64}, "shares_at_the_fermi_level_percent": {"V 3d": 55, "Cr 3d": 22, "Mn 3d": 5, "the rest": 18}, "states_at_the_fermi_level_per_eV_per_atom_of_its_element": {"V 3d": 0.68, "Cr 3d": 0.55, "Mn 3d": 0.37}}, "structure": {"cell": {"a": 7.349, "b": 4.105, "c": 8.839, "beta": 107.66}, "sites": [["V", "2e", 0.0475, 0.25, 0.398], ["V", "2e", 0.248, 0.25, 1.0003], ["V", "2e", 0.3477, 0.25, 0.2993], ["V", "2e", 0.4491, 0.25, 0.601], ["V", "2e", 0.6518, 0.25, 0.1982], ["V", "2e", 0.8558, 0.25, 0.8029], ["Cr", "2e", 0.1518, 0.25, 0.701], ["Cr", "2e", 0.7512, 0.25, 0.4984], ["Cr", "2e", 0.9481, 0.25, 0.1012], ["Mn", "2e", 0.5488, 0.25, 0.902]], "relaxed_in": "r²SCAN", "starting_structure": "a calculated one from the Alexandria database"}, "ground_state": {"method": "r²SCAN", "program": "our DFT code", "energy_above_hull_meV_per_atom": 23, "magnetic_order": "antiferromagnetic"}, "notes_on_the_results": {"notes": ["Within 1.5 eV of the Fermi level the density of states, per eV and atom and averaged over about 0.1 eV, is highest (1.83) at −0.80 eV. Within 1.5 eV of the Fermi level it is lowest (0.33) at +0.50 eV.", "The remaining notes are on the crystal's structure and ground state.", "Against the structure on which the magnetic orders were first compared, the lowest one's relaxation strains the crystal by up to 2.0% and shifts atoms by up to 0.06 Å."]}, "run_times": {"this_property": ["Our DFT code, r²SCAN single point with density of states (40 atoms, 108 k-points, 560-point k-mesh for the density of states, spin-polarised): 9.3 min on 16 vCPUs (Intel Xeon)."]}}